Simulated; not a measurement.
{"formula": "HfNiZn5", "space_group": "P4/mmm", "property": "plasma frequency and Fermi velocity", "method": {"name": "r²SCAN", "program": "The DFT code and BoltzTraP2 26.3.1", "known_error": "In our tests on 28 metals, its plasma frequencies missed the measured ones by 13% in the median and were mostly too high, most of all in the magnets Fe and FeSn, at 1.7 and 2.6 times the measured."}, "notes": ["BoltzTraP2 interpolated the bands from 450 irreducible k-points. The sums over the Fermi surface are at 300 K, without spin–orbit coupling. The plasma frequency is Drude's, unscreened. All electrons are taken to have one mean free path λ, which isn't calculated. Correlations that make electrons heavier are left out."], "values": {"plasma_frequency_eV": 4.88, "rms_fermi_velocity_1e5_m_per_s": 6.37, "resistivity_times_mean_free_path_1e-16_ohm_m2": 13.8, "lowest_plasma_frequency_eV": 4.84, "highest_plasma_frequency_eV": 4.9, "resistivity_times_mean_free_path_along_best_axis_1e-16_ohm_m2": 13.7, "resistivity_times_mean_free_path_along_worst_axis_1e-16_ohm_m2": 14.0}, "structure": {"cell": {"a": 4.141, "c": 6.248}, "sites": [["Hf", "1a", 0, 0, 0], ["Ni", "1b", 0, 0, 0.5], ["Zn", "1c", 0.5, 0.5, 0], ["Zn", "4i", 0, 0.5, 0.2968]], "relaxed_in": "r²SCAN", "starting_structure": "a calculated one from the Alexandria database"}, "ground_state": {"method": "r²SCAN", "program": "dft", "energy_above_hull_meV_per_atom": 37, "magnetic_order": "none"}, "notes_on_the_results": {"notes": ["The plasma frequency is 4.90 eV in the ab plane and 4.84 along c, with a root mean square of 4.88. On their own k-mesh, these sums have 0.34 states per eV and atom at the Fermi level.", "The resistivity times λ is 13.7 × 10⁻¹⁶ Ω m² in the ab plane and 14.0 along c, with a harmonic mean of 13.8."]}, "run_times": {"this_property": ["r²SCAN single point with band energies, 2 runs (7 atoms, 392 k-points): 14 s (bands at 75 k-points) and 14 s (bands at 180 k-points) on 4 vCPUs (AMD EPYC).", "r²SCAN single point with band energies, 3 runs (7 atoms, 392 k-points): from 8 s to 10 s (both of those: bands at 320 k-points) on 16 vCPUs (AMD EPYC), summing to 27 s.", "BoltzTraP2, band interpolation and Boltzmann transport, 3 runs (7 atoms, 6 bands): from 6 s (75 irreducible k-points) to 10 s (450 irreducible k-points) on 4 vCPUs (Intel Xeon), summing to 22 s.", "Together these used 11 vCPU-minutes."]}}